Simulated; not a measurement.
{"formula": "RuAs4", "space_group": "P-1", "property": "refractive index and optical absorption", "method": {"name": "r²SCAN by independent particles, moved to HSE06's gap, without excitons, local fields, phonons or spin–orbit coupling", "program": "dft", "known_error": "In our tests on 54 crystals with direct gaps over 1.2 eV, it missed the refractive index measured below the gap by 3% on average, while Abbe numbers were about a quarter too high, and absorption near the edge was often only half the measured."}, "notes": ["The onsets share the error of HSE06's gap. In our tests on 13 compounds of Ru, Rh or Os without moments, to which it gave under 2.3 eV, HSE06's gap was always wider than the measured one, by 0.35 eV on average.", "Coordinates of k are in the reciprocal axes of the conventional cell."], "structure": {"cell": {"a": 5.067, "b": 7.607, "c": 8.086, "alpha": 110.53, "beta": 90.6, "gamma": 100.81}, "sites": [["Ru", "1a", 0, 0, 0], ["Ru", "2i", 0.0603, 0.6221, 0.3287], ["As", "2i", 0.1585, 0.1626, 0.7861], ["As", "2i", 0.1892, 0.7034, 0.8757], ["As", "2i", 0.2623, 0.4266, 0.4538], ["As", "2i", 0.3295, 0.9079, 0.5578], ["As", "2i", 0.3859, 0.1628, 0.2242], ["As", "2i", 0.3962, 0.6304, 0.1074]], "relaxed_in": "r²SCAN", "starting_structure": "a guess, made by putting other elements into another crystal's structure, and relaxing or resizing it with learned potentials"}, "values": {"refractive_index_at_long_wavelengths": 4.1, "electronic_permittivity": 16.8, "refractive_index_at_589_nm": 5.06, "refractive_index_at_589_nm_by_polarisation": {"at 37° from b": 4.66, "at 27° from a": 5.07, "at 21° from c": 5.43}, "birefringence_at_long_wavelengths": 0.24, "birefringence_at_589_nm": 0.766, "abbe_number": null, "onset_of_direct_absorption_at_1_per_μm_eV": 1.49, "onset_above_band_gap_eV": 0.32, "onset_of_direct_absorption_at_10_per_μm_eV": 1.81, "direct_absorption_at_589_nm_per_μm": 22, "efficiency_of_an_ideal_solar_cell_0.5_μm_thick_by_direct_absorption_percent": 23.5}, "ground_state": {"method": "r²SCAN", "program": "dft", "energy_above_hull_meV_per_atom": 30, "magnetic_order": "none"}, "notes_on_the_results": {"notes": ["Every transition is moved up by 0.56 eV, which makes the least direct gap 1.43 eV, as in HSE06. The band gap in HSE06 is 1.17 eV, and without phonons nothing is absorbed between the two.", "The transition across r²SCAN's least direct gap, at a point near k = (−0.23, 0.21, 0.29), is weak: its Kane energy 2|p|²/m is 0.19 eV, as a mean over polarisations. The first transition at that point whose mean Kane energy is 1 eV or more lies 0.90 eV higher.", "Some polarisation reaches 1 per μm at 1.44 eV, and at 1.62 eV all of them do, a spread of 0.18 eV. The first polarisation lies at 46° from b and the last at 11° from a, 75° apart.", "Up to 8 eV, the mean ε₂, smoothed by 0.1 eV, has a peak of 24 at 4.0 eV.", "Light of 589 nm lies above the direct gap, so the index there is the real part of a complex one, which we haven't tested and which can change fast with the wavelength. The mean index doesn't rise from 656 nm to 486, where it is 5.05 and 4.74, so it has no Abbe number.", "Sunlight (AM1.5G) offers 41.5 mA/cm² above the band gap of 1.17 eV, of which a film 500 nm thick on a mirror, with no reflection at its front, absorbs 29.5 by direct transitions. With only the radiative loss of a perfect absorber with that gap, a film's efficiency would be 23.5%.", "The remaining notes are on the crystal's structure and ground state.", "At its size, the gap in r²SCAN is typically 20 to 40% too narrow, by our tests, and can be under half the real one."]}, "run_times": {"this_property": ["HSE06 single point with band energies (15 atoms, 72 k-points, bands at 14 k-points): 63 s on 32 vCPUs (Intel Xeon).", "r²SCAN single point with independent-particle optics (15 atoms, 120 k-points, 60-point k-mesh for the optics, 185 bands, k·p interpolation between the k-points): 70 s on 16 vCPUs (Intel Xeon).", "r²SCAN single point with independent-particle optics (15 atoms, 120 k-points, 1 k-point for the optics, 37 empty bands): 33 s on 16 vCPUs (Intel Xeon).", "Together these used 61 vCPU-minutes."]}}